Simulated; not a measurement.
{"material": "amorphous Si₈₁Y₁₄Al₅ oxynitride with 19% N", "nominal_atomic_percent": {"Al": 1.82, "N": 12.07, "O": 51.43, "Si": 29.57, "Y": 5.11}, "how_its_cells_were_made": "The learned potential PET-MAD-S 1.6 cooled 6 melts of about 100 atoms (starting temperature 4100 to 4300 K) at 89 to 94 K/ps, with its pressure corrected to DFT's, to 45% of their starting temperature, and then to 300 K in a few ps. VASP, in r²SCAN+rVV10 without spin, then relaxed each glass's atoms and volume at 0 K. Springs kept the hot anions from pairing. So fast a quench leaves more disorder than a real glass has, and the composition may really crystallise or unmix.", "cell": "Number 6 of 6. One cell's values scatter about the glass's.", "atoms_in_the_cell": {"Al": 2, "N": 11, "O": 50, "Si": 28, "Y": 5}, "structure": {"method": "A learned potential's quench, last relaxed in r²SCAN+rVV10 by our DFT code.", "cubic_cell_side_angstrom": 10.784, "positions_angstrom": {"Al": [[0.49, 4.56, 10.29], [2.27, 5.0, 8.46]], "N": [[7.79, 8.62, 4.02], [1.24, 6.57, 7.96], [3.98, 0.8, 2.45], [8.85, 5.43, 7.84], [9.59, 0.92, 1.39], [0.84, 0.52, 5.61], [0.54, 2.12, 3.28], [7.29, 0.17, 8.59], [5.39, 9.5, 8.96], [8.94, 1.03, 4.42], [6.04, 0.07, 0.59]], "O": [[0.97, 10.38, 0.67], [3.14, 7.09, 6.07], [10.0, 7.43, 3.56], [0.8, 3.95, 8.64], [6.86, 7.29, 0.32], [0.47, 10.58, 8.83], [6.38, 9.79, 6.21], [2.6, 2.62, 4.97], [9.77, 9.43, 5.7], [5.53, 4.93, 4.51], [2.99, 2.0, 7.57], [10.43, 6.05, 10.31], [1.95, 8.73, 4.43], [6.8, 4.97, 9.62], [4.03, 8.22, 0.28], [7.21, 4.99, 1.42], [2.24, 1.76, 9.99], [2.19, 5.3, 10.34], [1.06, 8.26, 10.05], [3.47, 0.03, 5.1], [9.75, 7.91, 8.5], [3.57, 7.61, 8.53], [1.16, 6.08, 4.77], [3.6, 6.68, 3.64], [2.79, 4.5, 6.87], [9.55, 1.68, 9.45], [2.92, 10.01, 9.62], [6.34, 4.86, 7.08], [7.36, 8.01, 7.75], [4.89, 2.95, 6.11], [9.34, 0.99, 7.06], [7.8, 2.79, 2.91], [6.03, 6.9, 2.76], [7.33, 3.11, 5.38], [6.03, 1.18, 4.14], [3.13, 3.49, 1.22], [4.94, 1.48, 9.41], [8.12, 2.9, 0.31], [10.6, 10.26, 3.02], [7.7, 2.9, 8.17], [9.38, 8.86, 0.99], [5.63, 7.45, 5.26], [2.09, 9.25, 6.95], [5.73, 2.73, 1.37], [0.25, 3.03, 6.0], [3.78, 3.81, 9.34], [0.01, 3.16, 0.45], [4.8, 5.47, 0.38], [9.21, 7.06, 5.98], [5.3, 9.56, 3.76]], "Si": [[5.93, 0.18, 9.68], [5.18, 6.46, 4.04], [6.37, 8.83, 4.86], [7.49, 1.94, 4.28], [6.03, 4.03, 5.75], [10.05, 1.05, 3.06], [3.54, 4.53, 0.1], [6.39, 5.76, 0.17], [3.52, 2.17, 9.13], [9.24, 8.19, 4.75], [1.04, 2.15, 4.88], [2.06, 9.99, 5.48], [1.33, 9.85, 9.91], [8.7, 7.09, 7.57], [9.86, 0.24, 5.68], [10.28, 10.08, 1.41], [3.32, 3.1, 6.33], [7.21, 3.37, 1.54], [5.25, 1.2, 1.47], [8.36, 1.43, 8.3], [7.5, 4.54, 8.21], [9.53, 2.15, 0.24], [4.61, 0.27, 3.95], [0.18, 7.17, 9.25], [6.65, 9.46, 7.8], [3.98, 8.77, 9.58], [2.44, 7.69, 7.37], [2.36, 7.11, 4.64]], "Y": [[5.54, 8.67, 1.54], [0.69, 1.72, 8.04], [1.94, 1.77, 1.49], [0.02, 5.21, 6.36], [8.46, 7.26, 2.14]]}}, "density": {"method": "The volume that VASP's r²SCAN+rVV10 gave after the learned potential's quench.", "known_error": "It was 4% from the measured density (root mean square) in 45 oxide glasses and dense films.", "g_per_cm3": 2.96}, "thermal_conductivity": {"method": "Calculated by the harmonic theory of Allen and Feldman, in r²SCAN+rVV10 without spin, by our plane-wave PAW DFT code. That relaxed the cell's atoms again at its volume, to 0.003 eV/Å, and found its force constants by perturbation theory, at 500 eV and Γ. They were interpolated to 4×4×4 wavevectors, with the long-ranged forces of the Born charges. A mode's diffusivity sums its couplings to the others by the heat flux, and we gave that sum's delta function a Gaussian's standard deviation of 1.6 meV, which is four spacings of the lower half of the modes. The modes have Bose–Einstein statistics, and the structure is frozen at every temperature. Anharmonicity, the long free paths of sound waves, any electrons' heat and a film's interfaces are left out.", "known_error": "It usually reads low, and it failed its check on films. For about 55 bulk oxide glasses at room temperature, it gave a median 0.8 of the measured value, and 0.65 to 1.1 for eight in ten. About a quarter of those were measured as diffusivities, which we multiplied by our own heat capacities. For 19 oxide and nitride films the median was 0.8 too, but that range was 0.5 to 1.6, and it predicted the changes between one laboratory's films no better than assuming none. In–Zn and In–Ga–Zn oxides read 0.45 to 0.75, and no oxide of Hf or Zr could be checked. Other temperatures are nearly unchecked, and the cold values can be much lower still, as Si₃N₄'s was at 100 K.", "at_300_k_w_per_m_k": 0.864, "along_x_y_and_z_at_300_k_w_per_m_k": [0.867, 0.887, 0.836], "by_temperature_w_per_m_k": {"100 K": 0.404, "150 K": 0.579, "200 K": 0.704, "250 K": 0.795, "300 K": 0.864, "400 K": 0.959, "500 K": 1.02, "600 K": 1.06}}, "dielectric_response": {"method": "Perturbation theory in r²SCAN+rVV10 by our DFT code, on a shifted 2×2×2 mesh, with the ions' part from the harmonic modes at Γ. One soft mode can dominate that part in a cell.", "known_error": "These weren't themselves checked against measurements. In 356 oxide cells both constants were a median 2% above those of a method in VASP, whose static constant erred by about 25% against measured oxides. That one was 1.6 to 1.8 times too high for five of nine films with much La or Zr, and only 0.4 to 0.6 of the four highest measured constants, those of Nb₂O₅, SrTa₂O₆, LaLuO₃ and a bismuth borate.", "electronic_dielectric_constant": 2.79, "static_dielectric_constant": 6.39, "mean_born_charges_e": {"Al": 2.64, "N": -2.1, "O": -1.8, "Si": 3.22, "Y": 3.5}}, "run_times": ["r²SCAN+rVV10 relaxation, perturbation theory with a field and Allen–Feldman sums in our DFT code (96 atoms): 357 s on 16 vCPUs (AMD EPYC)."]}